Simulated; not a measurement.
{"formula": "NiCo5O12", "space_group": "P-1", "property": "effective masses", "method": {"name": "r²SCAN+U+rVV10 without spin–orbit coupling or phonons, as the bare bands' conductivity masses, averaged over each edge's carriers at 300 K", "program": "The DFT code and BoltzTraP2 26.3.1"}, "notes": ["A carrier's mass is the harmonic mean over directions.", "The distance to the next band is the least at one k-point, among the states within 0.1 eV of the edge.", "The moments are held in their order, which a real crystal may have lost at 300 K. Another order, even of nearly the same energy, can halve or double a heavy mass.", "Values are capped at 50 mₑ. A heavier mass is only rough, and the interpolation's noise can make it far too light.", "The calculated cell is nearly 6 copies of a smaller one. That folds the bands, so the next band can be the same one, brought from another wavevector.", "These masses can depend strongly on the U, and with the same U two codes differed by a quarter in one of our tests. Real carriers in such a crystal may hop as small polarons, which are left out.", "The remaining notes are on the crystal's structure and ground state.", "The crystal's structure is within 0.1 Å of space group C2/m.", "In our tests on oxides, the gap in r²SCAN with a U missed measured ones by 0.5 eV on average, and was about as often too wide as too narrow.", "r²SCAN+U+rVV10 can choose the wrong magnetic order, or give one to a crystal that really has none.", "With a U, an order of the d orbitals can distort a crystal far more than it really does."], "caution": "Some of these results are doubtful; see the notes after them.", "structure": {"cell": {"a": 4.837, "b": 4.837, "c": 8.832, "alpha": 79.57, "beta": 84.75, "gamma": 60.48}, "sites": [["Ni", "1a", 0, 0, 0], ["Co", "1g", 0, 0.5, 0.5], ["Co", "2i", 0.3335, 0.3335, 0], ["Co", "2i", 0.3333, 0.8334, 0.5], ["O", "2i", 0.0002, 0.8689, 0.3927], ["O", "2i", 0.0005, 0.7025, 0.8932], ["O", "2i", 0.3302, 0.6339, 0.1076], ["O", "2i", 0.3331, 0.0351, 0.8932], ["O", "2i", 0.333, 0.4645, 0.6074], ["O", "2i", 0.3336, 0.2022, 0.3926]], "relaxed_in": "r²SCAN+U+rVV10 (U = 2.4 eV on Ni and 2.3 eV on Co)", "starting_structure": "a calculated one from the Materials Project"}, "values": {"electron_mass_mₑ": 4.3, "electron_masses_by_direction_mₑ": {"along [110]": 2.3, "along [1−10]": 3.8, "normal to the ab plane": "over 50"}, "electron_mass_within_layers_mₑ": 2.9, "electron_density_of_states_mass_mₑ": 5.7, "effective_density_of_conduction_states_at_300_K_per_cm3": 3.4e+20, "distance_to_the_next_conduction_band_of_its_spin_eV": 0.02, "hole_mass_mₑ": 2.3, "hole_masses_by_direction_mₑ": {"at 5° from the normal to the ab plane": 1.7, "at 3° from [110]": 2.6, "at 5° from [1−10]": 2.9}, "hole_mass_within_layers_mₑ": 2.8, "hole_density_of_states_mass_mₑ": 5.1, "effective_density_of_valence_states_at_300_K_per_cm3": 2.9e+20, "distance_to_the_next_valence_band_of_its_spin_eV": 0.01}, "ground_state": {"method": "r²SCAN+U+rVV10", "program": "dft", "energy_above_hull_meV_per_atom": 193, "magnetic_order": "antiferromagnetic"}, "notes_on_the_results": {"notes": ["Electrons: 2.34 mₑ along [110], 3.80 along [1−10] and over 670 normal to the ab plane, with a harmonic mean of 4.34. Within the layers the mass runs from 2.34 mₑ along [110] to 3.80 along [1−10], with a harmonic mean of 2.90. Their density-of-states mass, with all bands and valleys, is 5.72 mₑ. At the edge's own wavevector, the next band of its spin lies 0.10 eV higher. Among the states within 0.1 eV of the edge, that vertical distance falls to about 0.02 eV.", "The remaining notes are on the crystal's structure and ground state.", "The crystal's relaxation began in space group C2/m with 18 atoms in the primitive cell, and didn't keep that symmetry."], "on_the_method": {"known_error": "We have no test on magnets or on bands as narrow as its electrons', whose masses depend strongly on the functional and the U, and whose real carriers often hop as small polarons."}}, "run_times": {"this_property": ["r²SCAN+U+rVV10 single point with band energies, 9 runs (36 atoms, 128 k-points, spin-polarised): from 38 s (bands at 1 k-point) to 2.2 min (bands at 267 k-points) on 16 vCPUs (AMD EPYC), summing to 15 min.", "BoltzTraP2, band interpolation and Boltzmann transport (36 atoms, 24 bands, 596 irreducible k-points): 14 s on 4 vCPUs (AMD EPYC).", "Together these used 3.9 vCPU-hours."]}}